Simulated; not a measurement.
{"formula": "Rb6SeI2Br2", "space_group": "C2/m", "property": "Bader charges", "method": {"name": "r²SCAN+rVV10, with Bader's analysis of the density", "program": "our DFT code", "known_error": "In our tests on over 100 crystals, our DFT code's and VASP's mean charges of an element differed by 0.01 e in the median, and by about 0.3 e at most, in perchlorates, where our DFT code's match a calculation with all the electrons."}, "notes": ["A Bader charge is not an oxidation state: in a salt it's usually smaller, and in an alloy it also counts how the atoms share the space.", "Our own script averages the atoms' charges, and gives any maximum of the density on a bond between two like atoms of a non-metal or metalloid to those atoms.", "The values leave out spin–orbit coupling.", "The remaining notes are on the crystal's structure and ground state.", "The gap in r²SCAN+rVV10 is typically 20 to 30% too narrow, by our tests."], "values": {"mean_charges_e": {"Rb": 0.81, "Se": -1.51, "I": -0.84, "Br": -0.85}, "mean_basin_volumes_Å3": {"Rb": 30.7, "Se": 55.7, "I": 64.2, "Br": 49.4}}, "structure": {"cell": {"a": 8.683, "b": 14.879, "c": 8.826, "beta": 109.42}, "sites": [["Rb", "4i", 0.2316, 0, 0.7762], ["Rb", "8j", 0.2238, 0.168, 0.2108], ["Se", "2a", 0, 0, 0], ["I", "4h", 0, 0.1763, 0.5], ["Br", "4g", 0, 0.3419, 0]], "relaxed_in": "r²SCAN+rVV10", "starting_structure": "a calculated one from the Alexandria database"}, "ground_state": {"method": "r²SCAN+rVV10", "program": "our DFT code", "energy_above_hull_meV_per_atom": 59, "magnetic_order": "none"}, "notes_on_the_results": {"notes": ["The basins leave out 13% of the cell, where the density is under 0.001 electrons per bohr³."]}, "run_times": {"this_property": ["Our DFT code, r²SCAN+rVV10 single point with Bader charges (11 atoms, 84 k-points): 18 s on 16 vCPUs (Intel Xeon)."]}}